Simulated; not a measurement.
{"property": "capture of carriers at a defect's level", "host": "SiGe, ordered as zinc blende (the real alloy is random)", "formula": "SiGe", "space_group": "F-43m", "defect": "a vacancy of Si", "symbol": "v_Si", "level": "(-1/-2)", "series": ["Capture at the levels of v_Si in SiGe, ordered as zinc blende (the real alloy is random)", "Capture at the (-1/-2) level of v_Si in SiGe, ordered as zinc blende (the real alloy is random), alone and with a neighbouring defect", "Capture at the (-1/-2) level of defects on a site of Si in SiGe, ordered as zinc blende (the real alloy is random)", "Capture at the (-1/-2) level of a vacancy on a group-IV site, in several hosts"], "method": "Every value is calculated by DFT, and not measured, in our plane-wave PAW DFT code. Each is under its method's name: the screened hybrid HSE06; DD-r²SCAN, which is r²SCAN with a share of 1/ε∞ = 0.081 of unscreened exact exchange; the middle-range hybrid HISS; or plain r²SCAN, whose gap is too narrow. The cell has 216 sites, on r²SCAN's lattice, with a shifted 2×2×2 k-mesh and smooth cutoffs centred on 360 eV (HSE06 and HISS) and 390 eV (DD-r²SCAN and r²SCAN). The defect's runs and the band edges take large frozen cores for Ge. Each charge's start came from a search of many sites, shapes and spins in r²SCAN and HSE06, on an earlier build. HSE06 relaxed those starts. To find two states that a downhill path joins, one charge's structure is then given the other charge and relaxed. Each method relaxed both states at those spins, and followed each along the line through the minima, with closed shells kept unpolarised. Lower electronic states were searched for at both minima's structures, and not at the other points. The points take a looser SCF tolerance than the default, which moved a test's energy by under 0.2 meV. Where the carrier leaves its orbital on the defect, the difference of the two curves is extended as a straight line. Levels have Kumagai and Oba's correction (Phys. Rev. B 89, 195205), and count from that method's own band edges. Cross-sections follow Alkauskas, Yan and Van de Walle (Phys. Rev. B 90, 075202), on each method's anharmonic curves. All take HSE06's electron–phonon coupling with the bands within 26 meV of the edge, uncorrected for the cell's charge, and a point charge's Sommerfeld factor at HSE06's harmonic mean mass. That analysis is by our own code. There is no spin–orbit coupling, dispersion term, vibrational entropy or narrowing of the gap by vibrations.", "lab_check": {"result": "This kind missed most of the marks that were set before it was compared with measurements. Only its levels passed. The figures are HSE06's, mostly for Si, Ge and GaN, and no gate oxide or silicon nitride was checked.", "levels": "Passed in HSE06 and DD-r²SCAN, and missed in the other two. 55 of 57 were found, and missed by 0.13 eV on average (10% of the gap), and by up to 0.67. DD-r²SCAN's missed by 0.13, HISS's by 0.18 and r²SCAN's by 0.28. Differences within a host missed by 0.14 eV, which is 90% of their mean size, though those over 0.2 eV had the right sign in 93% of pairs. The only three in oxides (Ga₂O₃ and ZnO) were all about 0.4 eV too shallow (34 to 71% of their depth). HSE06's gaps of GaN and AlN are 8% too narrow, and the other hybrids' 5 to 16% too wide. Oxides' gaps may be further off.", "relaxation_energies": "Missed. 20 were too large by 0.17 eV on average (53% of the measured mean), as an offset and not a factor, and the other hybrids' were larger still. In GaN about 0.07 eV of that comes from how the measured ones are defined. Changes within a host were good to 28%, and those over 0.1 eV had the right sign in 96% of pairs. Ten phonon energies were 37% too low, largely as they leave out the ions beyond the cell.", "light": "Missed. All 16 energies were too low, by 0.45 eV on average (17%; DD-r²SCAN's missed by 12% and HISS's by 11%) and by up to 1.3 in ZnO, though changes over 0.2 eV within a host all had the right sign. Ten widths in GaN were within 11% on average, but their order was unreliable.", "cross_sections": "Missed badly. 30 of 44 got a value. The 16 that release under three times their relaxation energy were off by a median factor of 10, and by up to 10⁵. The other 14 were off by a median factor of about 6,000, and by up to 10¹⁰ or more, nearly all too low, as were all 7 at attractive centres.", "barriers": "Missed. The cross-sections' own had a value for only 11, which missed by 0.02 eV on average, or as much as their size. Of the 16 classical barriers on the curves, 8 were under 0.1 eV, and the rest were 0.12 to 2.3 eV. So a high barrier or a small cross-section here doesn't show that the real capture is slow."}, "known_error": "A random sample, of 69 levels of 25 defects, was repeated in HSE06 in a cell about twice as large, at one k-point. In gaps over 2 eV the levels moved by 0.3% of the gap on average, the relaxation energies by 1.5% of their mean and the barriers by 5% of theirs. In narrower gaps those were 1.3%, 7% and 27%, the last mostly in a few cases. Cross-sections typically moved under twofold, but at worst by over 10⁵ (in Ge). By the later, fuller set of those repeats, about one in nine distances between the minima, and one in seven Huang–Rhys factors, moved by 10% or more. Searching 26 crossings in all coordinates changed their barriers by about 20% of their mean, and lowered 5 by over 0.1 eV. In a small cell, VASP's HSE06 repeated 172 sums of the two relaxation energies to 0.3% of their mean in the wider gaps, and to 0.5% in the narrower. In one more it ended in another electronic state, and was 55% higher. A barrier that rests on an extended curve is rough. Searching 61 defects again, with three times the random moves, found a lower state at 7 of their 183 stable charges (4%).", "definitions": "Q is the mass-weighted distance along the straight line from the higher charge's minimum (x = 0) to the lower's (x = 1). A charge's relaxation energy is its energy at the other's structure above its own minimum. Its phonon energy is from the cell's curvature along Q about that minimum, and its Huang–Rhys factor counts the phonons in its relaxation. A barrier on the curves is the least classical energy at which the two states meet, with the carrier at its band's edge. Tunnelling or a crossing off the line can make a real activation energy far lower, and a repulsive centre's field adds to it. Marcus's is (released − λ)²/4λ, for the mean relaxation energy λ, where the two are within twofold. A capture is inverted if it releases more than the final charge's relaxation energy. Light's energies are vertical ones, between the level and that band's edge. They're given where they lie in the gap and both charges keep the carrier on the defect, and don't show that it glows. A width is at half height, for a Gaussian. It takes one vibration along the line for all those in the cell, and so is narrower than they would give wherever soft and stiff ones both take part. A cross-section is for direct capture by many phonons alone, into one final structure, and is the coefficient over √(3kT/m), with the density-of-states mass. It leaves out capture through excited or hydrogen-like states, other vibrations, Auger capture and light, so a real one can be far larger. The carrier is taken to be in its band, though many oxides trap holes by themselves. A host's atom between the sites, with an empty site beside it, has sometimes just swung aside by about 1 Å, with its bonds whole. A small v is a vacancy.", "notes_with_values_in_HSE06_unless_they_name_another_method": ["Some of these results are doubtful; see the notes after them."], "band_gap_eV": {"HSE06": 1.09, "DD-r²SCAN": 1.1, "HISS": 1.35, "r²SCAN": 0.77}, "level_above_valence_band_eV": {"HSE06": 0.84, "DD-r²SCAN": 0.85, "HISS": 1.16, "r²SCAN": 0.61}, "distance_between_the_minima_u½Å": {"HSE06": 3.26, "DD-r²SCAN": 3.18, "HISS": 2.83, "r²SCAN": 2.68}, "longest_move_of_an_atom_Å": {"HSE06": 0.16, "DD-r²SCAN": 0.15, "HISS": 0.19, "r²SCAN": 0.13}, "states": [{"charge": -1, "net_spin_μB": 3, "structure_in_HSE06": "A 4-fold site of Si is empty.", "relaxation_energy_eV": {"HSE06": 0.19, "DD-r²SCAN": 0.19, "HISS": 0.19, "r²SCAN": 0.13}, "phonon_energy_meV": {"HSE06": 13, "DD-r²SCAN": 13, "HISS": 14, "r²SCAN": 13}, "Huang_Rhys_factor": {"HSE06": 15.0, "DD-r²SCAN": 15.0, "HISS": 14.0, "r²SCAN": 10.0}}, {"charge": -2, "net_spin_μB": 2, "structure_in_HSE06": "A 4-fold site of Si is empty.", "relaxation_energy_eV": {"HSE06": 0.14, "DD-r²SCAN": 0.14, "HISS": 0.18, "r²SCAN": 0.09}, "phonon_energy_meV": {"HSE06": 12, "DD-r²SCAN": 12, "HISS": 15, "r²SCAN": 11}, "Huang_Rhys_factor": {"HSE06": 12.0, "DD-r²SCAN": 12.0, "HISS": 12.0, "r²SCAN": 7.7}}], "electron_capture": {"reaction": "v_Si(-1) + e⁻ → v_Si(-2)", "centre": "repulsive", "energy_released_eV": {"HSE06": 0.25, "DD-r²SCAN": 0.25, "HISS": 0.19, "r²SCAN": 0.16}, "barrier_rests_on_an_extended_curve_in": "DD-r²SCAN and HISS", "barrier_on_the_curves_eV": {"HSE06": 0.13, "DD-r²SCAN": 0.02, "HISS": 0.0, "r²SCAN": 0.04}, "Marcus's_barrier_eV": {"HSE06": 0.01, "DD-r²SCAN": 0.01, "HISS": 0.0, "r²SCAN": 0.01}, "emitted_light_eV": {"HSE06": 0.11, "DD-r²SCAN": 0.1, "r²SCAN": 0.07}, "its_width_at_0_K_eV": {"HSE06": 0.05, "r²SCAN": 0.06}, "absorbed_light_that_frees_the_carrier_eV": {"HSE06": 0.44, "DD-r²SCAN": 0.43, "HISS": 0.38, "r²SCAN": 0.29}, "direct_multiphonon_cross_section_at_300_K_cm²": {"HSE06": 3.3e-17, "DD-r²SCAN": 2.3e-16, "HISS": 1.6e-16, "r²SCAN": 2.1e-16}, "its_range_among_the_hybrids_in_decades": 0.8, "in_HSE06": {"coupling_eV_per_u½Å": 0.0075, "coupling_taken_at": "v_Si(-2)", "Sommerfeld_factor_at_300_K": 0.045, "coefficient_at_300_K_cm³_per_s": 6.7e-10, "cross_section_cm²": {"150 K": 2e-18, "450 K": 1.2e-16}, "its_activation_energy_near_300_K_eV": 0.09}}, "hole_capture": {"reaction": "v_Si(-2) + h⁺ → v_Si(-1)", "centre": "attractive", "energy_released_eV": {"HSE06": 0.84, "DD-r²SCAN": 0.85, "HISS": 1.16, "r²SCAN": 0.61}, "barrier_rests_on_an_extended_curve_in": "HSE06, DD-r²SCAN and r²SCAN", "barrier_on_the_curves_eV": {"HSE06": "0.7 to 1.4, by where the extension begins", "DD-r²SCAN": 0.7, "HISS": "not found, as too few points count", "r²SCAN": 0.54}, "Marcus's_barrier_eV": {"HSE06": 0.69, "DD-r²SCAN": 0.71, "HISS": 1.3, "r²SCAN": 0.6}, "emitted_light_eV": {"HSE06": 0.65, "DD-r²SCAN": 0.66, "HISS": 0.97, "r²SCAN": 0.49}, "its_width_at_0_K_eV": {"HSE06": 0.11, "DD-r²SCAN": 0.11, "HISS": 0.12, "r²SCAN": 0.09}, "absorbed_light_that_frees_the_carrier_eV": {"HSE06": 0.98, "DD-r²SCAN": 0.99, "HISS": 1.34, "r²SCAN": 0.7}, "doubts_on_the_cross_section": "The coupling is that of one of several orbitals of nearly the same energy, so the carrier's own may differ. An attractive centre often captures much faster through its hydrogen-like states.", "direct_multiphonon_cross_section_at_300_K_cm²": {"DD-r²SCAN": 2.6e-22, "r²SCAN": 4e-20}, "in_HSE06": {"coupling_eV_per_u½Å": 0.014, "coupling_taken_at": "v_Si(-1)", "Sommerfeld_factor_at_300_K": 11.0}}, "agreement_between_methods": {"the_level_lies": {"in the gap's upper half": "HSE06, DD-r²SCAN, HISS and r²SCAN"}, "the_lower_barrier_on_the_curves_is": {"the electron's": "DD-r²SCAN and r²SCAN"}, "the_electron's_capture_is": {"inverted": "HSE06, DD-r²SCAN, HISS and r²SCAN"}, "the_hole's_capture_is": {"inverted": "HSE06, DD-r²SCAN, HISS and r²SCAN"}, "range_of_λ_among_the_hybrids_as_percent_of_its_mean": 11}, "atoms_in_HSE06": {"orbital_that_takes_the_carrier": "By Löwdin's projections at x = 0.5 and one k-point, which can make like atoms differ, it has 23% on Ge1 (mostly p), 10% on Ge4 (mostly p) and 10% on Ge3 (mostly p), and 11% on the half of the atoms that is furthest from the defect.", "bonds_and_near_distances_that_change_most_Å_from_-1_to_-2": ["Ge4–Ge3 3.573 → 3.262", "Ge2–Ge1 3.568 → 3.264", "Ge4–Ge2 3.572 → 3.461", "Si4–Ge4 2.421 → 2.469", "Ge2–Si2 2.422 → 2.470", "Si3–Ge3 2.421 → 2.469", "Si1–Ge1 2.422 → 2.469", "Ge6–Si1 2.415 → 2.432", "Si2–Ge5 2.415 → 2.432"], "shortest_distances_between_a_vacancy's_neighbours_Å": ["Ge–Ge 3.57 → 3.26 (3.92 in the perfect crystal)", "Ge–Ge 3.57 → 3.26 (3.92 in the perfect crystal)", "Ge–Ge 3.57 → 3.46 (3.92 in the perfect crystal)", "Ge–Ge 3.57 → 3.46 (3.92 in the perfect crystal)", "Ge–Ge 3.57 → 3.46 (3.92 in the perfect crystal)", "Ge–Ge 3.57 → 3.46 (3.92 in the perfect crystal)"], "columns": "atom | place at x = 0, in Å from the defect's middle | move to x = 1, in Å | moments at x = 0 and 1, in μB", "nearest_atoms": ["Ge1 | -1.26 1.26 1.26 | 0.11 0.03 -0.11 | 0.35 0.22", "Ge2 | 1.26 1.26 -1.26 | -0.11 0.03 0.11 | 0.35 0.21", "Ge3 | -1.26 -1.26 -1.26 | 0.11 -0.03 0.11 | 0.35 0.22", "Ge4 | 1.26 -1.26 1.26 | -0.11 -0.03 -0.11 | 0.35 0.21", "Si1 | -2.73 0.01 2.73 | 0.07 0.03 -0.07 | 0.06 0.06", "Si2 | 2.73 0.01 -2.73 | -0.07 0.03 0.07 | 0.06 0.06", "Si3 | -2.73 -0.01 -2.73 | 0.07 -0.03 0.07 | 0.06 0.06", "Si4 | 2.73 -0.01 2.73 | -0.07 -0.03 -0.07 | 0.06 0.06", "Ge5 | 4.14 1.38 -4.14 | -0.04 -0.01 0.04 | 0.03 0.03", "Ge6 | -4.14 1.38 4.14 | 0.04 -0.01 -0.04 | 0.03 0.03"]}, "curves_in_HSE06": {"columns": "x | Q in u½Å | the cell's energy in eV above its own minimum, of v_Si(-1) | of v_Si(-2). Brackets mark a point that the curve leaves out, as one charge's electrons are changing their state there or before it, and a dash one that wasn't obtained.", "points": ["-3.49 | -11.37 | 2.607 | 3.173", "-2.58 | -8.42 | 1.407 | 1.875", "-1.71 | -5.57 | 0.606 | 0.969", "-0.84 | -2.74 | 0.144 | 0.399", "0.00 | 0.00 | 0.000 | 0.139", "0.25 | 0.82 | 0.012 | 0.088", "0.50 | 1.63 | 0.049 | 0.041", "0.75 | 2.45 | 0.110 | 0.011", "1.00 | 3.26 | 0.193 | 0.000", "1.91 | 6.24 | (0.659) | 0.165", "2.70 | 8.80 | (1.262) | 0.652", "3.38 | 11.01 | – | 1.469", "3.97 | 12.96 | – | 2.697"]}, "host_crystal": {"primitive_cell_Å": ["2.7734 -2.7734 0.0000", "-2.7734 0.0000 -2.7734", "2.7734 2.7734 0.0000"], "supercell_matrix": [[3, 6, 3], [3, 0, 3], [3, 0, -3]], "nearest_image_Å": 16.6, "means_over_directions_in_HSE06": {"optical_permittivity": 12.37, "static_permittivity": 12.4}, "masses_of_one_band_and_valley_in_HSE06": {"electron": {"density_of_states": 0.33, "harmonic_mean": 0.26}, "hole": {"density_of_states": 0.46, "harmonic_mean": 0.16}}}, "notes_on_the_results": {"notes_with_values_in_HSE06_unless_they_name_another_method": ["v_Si(-1) has parallel spins that are shared among several atoms, which a hybrid's single determinant may favour too much.", "v_Si(-2) has parallel spins that are shared among several atoms, which a hybrid's single determinant may favour too much.", "In the search for starts v_Si(-2) had another spin within 0.1 eV, so its spin is undecided.", "In HSE06 the range of the hole's barrier includes an extension from a point at which two orbitals seem to mix, which tends to be too high.", "In DD-r²SCAN and HISS the carrier changes its orbital on the defect between the minima. The curves keep to one orbital, so barriers beyond that change are less sure."]}, "run_times": ["HSE06 relaxation and search for lower electronic states in our DFT code, 3 runs (215 atoms): 32 to 68 s each on one H200.", "HSE06 in our DFT code: both charges' relaxations, the points of both curves, and the searches for lower electronic states (215 atoms): 416 s on one H200.", "HSE06 relaxation of the perfect supercell, and band edges in the primitive cell, in our DFT code (216 atoms): 20 s on one H200.", "HSE06 electron–phonon couplings with the band edges in our DFT code (215 atoms): 340 s on one H200.", "DD-r²SCAN in our DFT code: both charges' relaxations, the points of both curves, and the searches for lower electronic states (215 atoms): 606 s on one H200.", "DD-r²SCAN relaxation of the perfect supercell, and band edges in the primitive cell, in our DFT code (216 atoms): 28 s on one H200.", "HISS in our DFT code: both charges' relaxations, the points of both curves, and the searches for lower electronic states (215 atoms): 526 s on one H200.", "HISS relaxation of the perfect supercell, and band edges in the primitive cell, in our DFT code (216 atoms): 24 s on one H200.", "r²SCAN in our DFT code: both charges' relaxations, the points of both curves, and the searches for lower electronic states (215 atoms): 3,200 s on 32 vCPUs (AMD EPYC).", "r²SCAN relaxation of the perfect supercell, and band edges in the primitive cell, in our DFT code (216 atoms): 45 s on 32 vCPUs (AMD EPYC)."]}